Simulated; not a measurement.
{"material": "P6/mmm LaCu₂(10-11) on P2₁/m MoTe₂(001)", "family": "joints between two conductors", "design": {"substrate": "MoTe2 P2_1/m", "film": "LaCu2", "fit": 1}, "method": "One abrupt interface between two stoichiometric slabs in vacuum, at 0 K, with the film strained to the substrate. Indices are on the axes of each space group's standard setting. Each crystal was relaxed beforehand in r²SCAN+rVV10 in VASP. The learned potential PET-MAD ranked its faces and endings, and with D3 chose the arrangement, and but for magnetic metals and some other magnets set the film's thinning and inner displacements and each slab's far face, which DFT holds as they are. r²SCAN+rVV10 in our DFT code (PAW, 480 eV, dipole correction) relaxed up to 6 Å on each side of the interface, and the same atoms of each slab alone, for up to three pairs of endings. The values are those of the pair with the highest work of separation less the cost of its two cuts, which is the potential's less what the bare slabs gain in DFT.", "check_against_measurements": {"summary": "The works were compared with published values for 30 pairs. The 6 pairs of solid elements, whose values rest on estimated surface energies, were 0.27 J/m² off (root mean square), but the 24 of a metal on a carbide, nitride or boride, mostly measured as liquid drops and then raised by 28% (the median by which the solid metals' calculated surface energies exceed their liquids' measured surface tensions), were 1.3 J/m² too high on average, and their differences hardly beat predicting none (1.15 against 1.26 J/m²). The work functions of 41 faces, nearly all of elements, were 0.31 eV off, and 0.11 eV too low on average. Works between other compounds, and the distance, are unchecked. About a fifth of the library was added after this comparison: most of its magnets, ordered alloys and semimetals, every crystal of over 24 atoms, and those with Pr, Nd or a noble gas.", "properties": {"work of separation": {"bar": "missed, with an error in a change of 1.18 J/m², against a bar of 0.45 and 1.44 for predicting no change", "least_change_taken_as_resolved": "1.45 J/m²"}, "contact potential": {"bar": "missed, with an error in a change of 0.41 eV, against a bar of 0.30 and 0.82 for predicting no change", "least_change_taken_as_resolved": "0.45 eV"}}}, "warnings": ["Nothing tests how far the two crystals would react in time, or whether this interface could be grown. Other faces, endings or oxygen contents can give very different values."], "caution": "Some of these results are doubtful; see the notes after them.", "substrate": {"formula": "MoTe2", "space_group": "P2_1/m", "lattice_lengths_A": [6.331, 3.497, 14.167], "face": "(001)", "cells_in_the_ending": 1, "outer_planes_before_relaxing": "Te, Te at 0.6 Å, Mo₂ at 2.1 Å", "on_the_relaxed_bare_face": "each element's outermost atom lies at a depth of 0.0 Å for Te and 1.9 Å for Mo", "bare_work_function_eV": 4.75}, "film": {"formula": "LaCu2", "space_group": "P6/mmm", "lattice_lengths_A": [4.283, 4.283, 3.848], "face": "(10-11)", "cells_in_the_ending": 1, "outer_planes_before_relaxing": "Cu, La at 0.4 Å, Cu at 0.9 Å, Cu at 2.7 Å", "on_the_relaxed_bare_face": "each element's outermost atom lies at a depth of 0.0 Å for Cu and 0.1 Å for La", "note": "The lattice lengths are the unstrained crystal's, and the bare levels the strained film's.", "bare_work_function_eV": 3.14}, "fit": "6 cells of LaCu₂(10-11) on 6 of MoTe₂(001), with [10-1-2] along [010], in 132.8 Å² and 162 atoms; the film is strained by −1.5% and −1.8% in the plane and +2.6% along its normal", "values": {"work_of_separation_J_per_m2": 1.2, "shortest_distance_across_A": 2.64, "contact_potential_eV": -1.61}, "standard_errors": {"contact_potential_eV": 0.01}, "definitions": {"work_of_separation_J_per_m2": "The energy to part the interface into two relaxed slabs, with the film still strained.", "shortest_distance_across_A": "The shortest distance between an atom of the substrate and one of the film.", "contact_potential_eV": "The film's work function less the substrate's, on the bare faces that join.", "standard_errors": "Rough allowances for tied endings, a field in a slab, charge in r²SCAN's bands or a semimetal's gap on the k-mesh. They aren't statistical, and leave out the method's own error."}, "search": ["the learned potential PET-MAD, with D3's dispersion, relaxed 32 placings of 2 pairs of endings, and has a work of separation of 1.39 J/m² for this one", "MoTe₂ ends, before relaxing and in one cell of its face, in Te, Te at 0.6 Å, Mo₂ at 2.1 Å", "LaCu₂ ends, before relaxing and in one cell of its face, in Cu, La at 0.4 Å, Cu at 0.9 Å, Cu at 2.7 Å"], "other_endings": ["in the same DFT with MoTe₂ ending in another arrangement of the same planes, which ranks 0.01 J/m² behind: contact potential −1.63 eV and work of separation 1.20 J/m², with a bare work function of 4.77 eV for MoTe₂ and Cu–Te nearest across (its joined cell's furthest atom, of Cu, moved 0.86 Å; less sure, for a slab that may have changed form)", "another pair of endings ties with the first, in this ranking or in the potential's alone, so its values could have come first"], "bonding": "shortest distance across 2.64 Å (Cu–Te, the film's atom first); contacts within 1.17 times their covalent radii and 0.7 Å of both atoms' shortest: Cu–Te 8.3 per nm² at 2.64–3.07 Å, La–Te 8.3 per nm² at 3.10–3.53 Å", "structure": {"cell_A": [[10.492, 0.0, 0.0], [0.0, 12.662, 0.0], [0.0, 0.0, 38.4]], "symbols": "Te Te Mo Mo Te Te Te Te Mo Mo Te Te Te Te Mo Mo Te Te Te Te Mo Mo Te Te Te Te Mo Mo Te Te Te Te Mo Mo Te Te Te Te Mo Mo Te Te Te Te Mo Mo Te Te Te Te Mo Mo Te Te Te Te Mo Mo Te Te Te Te Mo Mo Te Te Te Te Mo Mo Te Te Cu La Cu Cu La Cu Cu La Cu Cu La Cu Cu La Cu Cu La Cu Cu La Cu Cu La Cu Cu La Cu Cu La Cu Cu La Cu Cu La Cu Cu La Cu Cu La Cu Cu La Cu Cu La Cu Cu La Cu Cu La Cu Cu La Cu Cu La Cu Cu La Cu Cu La Cu Cu La Cu Cu La Cu Cu La Cu Cu La Cu Cu La Cu Cu La Cu Cu La Cu Cu La Cu", "substrate_atoms": 72, "positions_from_the_learned_potential_A": [[2.62, 3.63, 7.03], [0.87, 0.44, 7.6], [0.88, 4.3, 8.98], [2.62, 2.01, 9.18], [2.62, 5.86, 10.53], [0.87, 2.67, 11.13], [0.86, 6.43, 14.01], [2.57, 3.25, 14.59], [2.47, 5.69, 16.01], [0.67, 1.76, 16.08], [0.77, 4.18, 17.56], [2.62, 1.34, 17.87], [2.62, 9.96, 7.03], [0.87, 6.77, 7.6], [0.88, 10.63, 8.98], [2.62, 8.34, 9.18], [2.62, 12.19, 10.53], [0.87, 9.0, 11.13], [0.88, 0.1, 13.98], [2.7, 9.62, 14.57], [2.63, 12.14, 15.94], [1.08, 8.09, 16.11], [1.03, 10.52, 17.56], [2.52, 7.18, 18.17], [6.12, 3.63, 7.03], [4.37, 0.44, 7.6], [4.37, 4.3, 8.98], [6.12, 2.01, 9.18], [6.11, 5.86, 10.53], [4.37, 2.67, 11.13], [4.39, 6.39, 14.2], [6.28, 3.31, 14.56], [6.34, 5.8, 16.02], [4.56, 1.82, 16.05], [4.5, 4.25, 17.34], [6.09, 1.06, 18.19], [6.12, 9.96, 7.03], [4.37, 6.77, 7.6], [4.37, 10.63, 8.98], [6.12, 8.34, 9.18], [6.11, 12.19, 10.53], [4.37, 9.0, 11.13], [4.33, 0.16, 13.95], [5.96, 9.62, 14.56], [5.88, 12.12, 15.99], [4.34, 8.06, 16.3], [4.31, 10.6, 17.6], [6.14, 7.43, 18.24], [9.62, 3.63, 7.03], [7.87, 0.44, 7.6], [7.87, 4.3, 8.98], [9.62, 2.01, 9.18], [9.61, 5.86, 10.53], [7.87, 2.67, 11.13], [7.91, 6.47, 13.98], [9.54, 3.3, 14.58], [9.61, 5.83, 15.98], [7.91, 1.72, 16.28], [7.93, 4.24, 17.62], [9.69, 0.88, 18.19], [9.62, 9.96, 7.03], [7.87, 6.77, 7.6], [7.87, 10.63, 8.98], [9.62, 8.34, 9.18], [9.61, 12.19, 10.53], [7.87, 9.0, 11.13], [7.87, 0.04, 14.21], [9.67, 9.57, 14.6], [9.82, 12.03, 16.01], [7.69, 8.13, 16.06], [7.75, 10.6, 17.26], [9.63, 7.71, 17.91], [5.11, 6.55, 31.18], [3.05, 8.66, 31.37], [6.16, 8.66, 30.68], [8.3, 8.66, 29.29], [6.05, 6.55, 28.44], [3.86, 8.66, 28.26], [5.47, 8.67, 26.33], [3.27, 6.56, 25.87], [6.32, 6.56, 25.41], [8.0, 6.55, 23.57], [5.74, 8.51, 23.38], [3.41, 6.56, 22.33], [5.46, 6.48, 20.9], [3.11, 4.38, 20.15], [6.81, 8.6, 20.71], [10.35, 8.66, 31.18], [8.29, 10.77, 31.37], [0.92, 10.77, 30.68], [3.05, 10.77, 29.29], [0.8, 8.66, 28.44], [9.1, 10.77, 28.26], [0.22, 10.78, 26.33], [8.52, 8.67, 25.87], [1.07, 8.67, 25.41], [2.67, 8.66, 23.46], [0.55, 10.86, 23.2], [8.73, 8.65, 22.4], [0.48, 8.74, 21.24], [8.55, 6.31, 20.47], [1.35, 10.78, 20.21], [5.11, 10.77, 31.18], [3.05, 0.22, 31.37], [6.16, 0.22, 30.68], [8.3, 0.22, 29.29], [6.05, 10.77, 28.44], [3.86, 0.22, 28.26], [5.47, 0.22, 26.33], [3.27, 10.78, 25.87], [6.32, 10.78, 25.41], [7.89, 10.76, 23.42], [5.8, 0.33, 23.38], [3.76, 10.78, 22.78], [5.99, 10.74, 21.47], [3.71, 8.91, 20.41], [6.72, 0.19, 20.65], [10.35, 0.22, 31.18], [8.29, 2.33, 31.37], [0.92, 2.33, 30.68], [3.05, 2.33, 29.29], [0.8, 0.22, 28.44], [9.1, 2.33, 28.26], [0.22, 2.33, 26.33], [8.52, 0.23, 25.87], [1.07, 0.23, 25.41], [2.79, 0.25, 23.6], [0.6, 2.27, 23.14], [8.7, 0.21, 22.35], [0.33, 0.24, 20.95], [8.92, 10.73, 20.11], [0.97, 2.34, 19.95], [5.11, 2.33, 31.18], [3.05, 4.44, 31.37], [6.16, 4.44, 30.68], [8.3, 4.44, 29.29], [6.05, 2.33, 28.44], [3.86, 4.44, 28.26], [5.47, 4.44, 26.33], [3.27, 2.34, 25.87], [6.32, 2.34, 25.41], [8.05, 2.31, 23.61], [5.78, 4.46, 23.06], [3.6, 2.36, 22.56], [5.42, 2.42, 20.89], [3.56, 0.07, 20.55], [6.11, 4.48, 19.65], [10.35, 4.44, 31.18], [8.29, 6.55, 31.37], [0.92, 6.55, 30.68], [3.05, 6.55, 29.29], [0.8, 4.44, 28.44], [9.1, 6.55, 28.26], [0.22, 6.56, 26.33], [8.52, 4.45, 25.87], [1.07, 4.45, 25.41], [2.72, 4.46, 23.5], [0.51, 6.56, 23.32], [8.93, 4.41, 22.76], [0.29, 4.45, 21.06], [8.36, 2.53, 20.44], [1.4, 6.64, 20.6]], "relaxed_positions_A": [[2.62, 3.63, 7.03], [0.87, 0.44, 7.6], [0.88, 4.3, 8.98], [2.62, 2.01, 9.18], [2.62, 5.86, 10.53], [0.87, 2.67, 11.13], [0.9, 6.39, 14.01], [2.58, 3.2, 14.64], [2.47, 5.66, 16.03], [0.64, 1.73, 16.09], [0.78, 4.14, 17.55], [2.62, 1.29, 17.86], [2.62, 9.96, 7.03], [0.87, 6.77, 7.6], [0.88, 10.63, 8.98], [2.62, 8.34, 9.18], [2.62, 12.19, 10.53], [0.87, 9.0, 11.13], [0.86, 0.07, 13.99], [2.71, 9.6, 14.58], [2.66, 12.12, 15.92], [1.12, 8.06, 16.1], [1.0, 10.49, 17.55], [2.55, 7.2, 18.18], [6.12, 3.63, 7.03], [4.37, 0.44, 7.6], [4.37, 4.3, 8.98], [6.12, 2.01, 9.18], [6.11, 5.86, 10.53], [4.37, 2.67, 11.13], [4.39, 6.31, 14.21], [6.26, 3.3, 14.56], [6.35, 5.77, 16.02], [4.59, 1.79, 16.07], [4.5, 4.23, 17.4], [6.12, 1.03, 18.17], [6.12, 9.96, 7.03], [4.37, 6.77, 7.6], [4.37, 10.63, 8.98], [6.12, 8.34, 9.18], [6.11, 12.19, 10.53], [4.37, 9.0, 11.13], [4.36, 0.16, 13.95], [5.98, 9.62, 14.56], [5.89, 12.08, 16.0], [4.35, 8.0, 16.28], [4.3, 10.57, 17.59], [6.15, 7.39, 18.24], [9.62, 3.63, 7.03], [7.87, 0.44, 7.6], [7.87, 4.3, 8.98], [9.62, 2.01, 9.18], [9.61, 5.86, 10.53], [7.87, 2.67, 11.13], [7.9, 6.48, 13.97], [9.55, 3.29, 14.58], [9.6, 5.8, 15.96], [7.92, 1.68, 16.24], [7.94, 4.21, 17.61], [9.67, 0.87, 18.19], [9.62, 9.96, 7.03], [7.87, 6.77, 7.6], [7.87, 10.63, 8.98], [9.62, 8.34, 9.18], [9.61, 12.19, 10.53], [7.87, 9.0, 11.13], [7.87, -0.03, 14.19], [9.68, 9.52, 14.64], [9.81, 11.99, 16.02], [7.66, 8.11, 16.08], [7.76, 10.57, 17.34], [9.64, 7.67, 17.87], [5.16, 6.56, 31.33], [3.11, 8.67, 31.52], [6.22, 8.67, 30.83], [8.35, 8.68, 29.44], [6.1, 6.56, 28.59], [3.92, 8.68, 28.41], [5.52, 8.68, 26.48], [3.33, 6.57, 26.02], [6.37, 6.57, 25.56], [8.05, 6.55, 23.71], [5.82, 8.54, 23.45], [3.48, 6.56, 22.48], [5.43, 6.49, 20.94], [3.05, 4.39, 20.21], [6.74, 8.62, 20.73], [10.41, 8.67, 31.33], [8.35, 10.78, 31.52], [0.97, 10.78, 30.83], [3.11, 10.79, 29.44], [0.86, 8.67, 28.59], [9.16, 10.79, 28.41], [0.28, 10.79, 26.48], [8.57, 8.68, 26.02], [1.13, 8.68, 25.56], [2.78, 8.65, 23.67], [0.61, 10.85, 23.24], [8.75, 8.66, 22.51], [0.38, 8.74, 21.2], [8.55, 6.33, 20.52], [1.25, 10.79, 20.17], [5.16, 10.78, 31.33], [3.11, 0.23, 31.52], [6.22, 0.23, 30.83], [8.35, 0.24, 29.44], [6.1, 10.78, 28.59], [3.92, 0.24, 28.41], [5.52, 0.24, 26.48], [3.33, 10.79, 26.02], [6.37, 10.79, 25.56], [7.95, 10.78, 23.57], [5.87, 0.33, 23.44], [3.79, 10.78, 22.94], [5.92, 10.76, 21.53], [3.63, 8.91, 20.53], [6.57, 0.24, 20.64], [10.41, 0.23, 31.33], [8.35, 2.34, 31.52], [0.97, 2.34, 30.83], [3.11, 2.35, 29.44], [0.86, 0.23, 28.59], [9.16, 2.35, 28.41], [0.28, 2.35, 26.48], [8.57, 0.24, 26.02], [1.13, 0.24, 25.56], [2.84, 0.26, 23.74], [0.63, 2.31, 23.22], [8.78, 0.25, 22.53], [0.3, 0.27, 20.98], [8.79, 10.81, 20.27], [0.88, 2.38, 19.91], [5.16, 2.34, 31.33], [3.11, 4.45, 31.52], [6.22, 4.45, 30.83], [8.35, 4.46, 29.44], [6.1, 2.34, 28.59], [3.92, 4.46, 28.41], [5.52, 4.46, 26.48], [3.33, 2.35, 26.02], [6.37, 2.35, 25.56], [8.07, 2.35, 23.72], [5.79, 4.49, 23.16], [3.63, 2.38, 22.69], [5.38, 2.47, 20.96], [3.46, 0.09, 20.64], [6.05, 4.5, 19.65], [10.41, 4.45, 31.33], [8.35, 6.56, 31.52], [0.97, 6.56, 30.83], [3.11, 6.57, 29.44], [0.86, 4.45, 28.59], [9.16, 6.57, 28.41], [0.28, 6.57, 26.48], [8.57, 4.46, 26.02], [1.13, 4.46, 25.56], [2.76, 4.47, 23.62], [0.58, 6.61, 23.37], [8.94, 4.43, 22.85], [0.23, 4.45, 21.11], [8.33, 2.52, 20.5], [1.33, 6.66, 20.6]], "largest_force_eV_per_A": 0.045}, "notes_on_the_results": {"warnings": ["MoTe₂ has few states at its Fermi level, which its faces, strain or doping can therefore move, and it's calculated without spin–orbit coupling.", "In the joined cell, through much of the slab of MoTe₂, some distances between neighbours have changed by about 0.3 Å beyond any strain, so it may no longer have the structure that is named."]}, "run_times": ["structure search with the learned potential PET-MAD and D3 (162 atoms): 279 s on 16 vCPUs (AMD EPYC).", "r²SCAN+rVV10 relaxation of a slab in our DFT code, 4 runs (72 to 162 atoms): 112 to 1,054 s each on 16 vCPUs (Intel Xeon).", "r²SCAN+rVV10 single point of a slab in our DFT code, 2 runs (162 atoms): 462 to 1,052 s each on 60 vCPUs (AMD EPYC, Intel Xeon).", "r²SCAN+rVV10 single point of a slab in our DFT code, 2 runs (72 atoms): 214 to 492 s each on 16 vCPUs (Intel Xeon).", "r²SCAN+rVV10 relaxation of a slab in our DFT code (90 atoms): 2,875 s on 16 vCPUs (Intel Xeon).", "r²SCAN+rVV10 single point of a slab in our DFT code (90 atoms): 5,596 s on 16 vCPUs (Intel Xeon)."]}